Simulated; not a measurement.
{"title": "Infrared bands before and after a step. SiH₄(g) → SiH₃* + H*, at the two atoms of one dimer (bare Si and bare C) on Si(001)-2×1", "sort": "dissociative adsorption", "process": "epitaxy on Si from the vapour, or its doping, pretreatment or contamination", "equation": "SiH₄(g) → SiH₃* + H*", "surface": "Si(001)-2×1: rows of dimers, eight to a cell. It is clean. The site is the two atoms of one dimer (Si and C), which are bare. In the equation, * marks a group on the surface.", "molecules": ["silane"], "series": [{"series": "dissociative adsorption, as the site's atoms change (reaction: SiH₄(g) → SiH₃* + H*; crystal: Si; face: (001)-2×1; cover of the other sites: none; site: the two atoms of one dimer)", "what_changes": "the site's atoms", "here": "at the two atoms of one dimer (bare Si and bare C)"}, {"series": "dissociative adsorption, as the reaction changes (crystal: Si; face: (001)-2×1; cover of the other sites: none; at the two atoms of one dimer (bare Si and bare C))", "what_changes": "the reaction", "here": "SiH₄(g) → SiH₃* + H*"}], "method": {"structures": "The slab has 7 atomic layers, and was built at the bulk's r²SCAN+rVV10 lattice constants. Its lowest two layers are held, as is the underside's ending of H. The top's reconstruction and cover were chosen, and weren't tested against others. A learned potential (or in a few steps a rule) proposed the step's product, and r²SCAN+rVV10 in our DFT code relaxed it and the surface before the step. Lower forms may exist. The group at Si145 after the step was first turned by half a turn about its bond to C12, from the top of its torsion. The periodic cell is 15.37 by 15.37 Å at 90°, with about 10 Å of vacuum along z. For this record each method relaxed all but the 64 held atoms again, in that same cell, by our quasi-Newton optimiser on VASP's forces, to 0.015 eV/Å unless a doubt says otherwise.", "dft": "Plane-wave PAW DFT in VASP 6.6.1, with a cutoff of 520 eV, the single k-point (0.25, 0.25), Gaussian smearing of 0.02 eV, a dipole correction, and no spin unless a note says so. A value is r²SCAN+rVV10's unless it names another method.", "vibrations": "Each method's force constants are from central differences of its forces, at ±0.03 Å, or ±0.015 Å for an H on C, N, O, F or another H. Only the atoms whose positions are listed move: the added and the reacting groups, some other groups whose bond to H the step stretches, shortens or turns, and some of the atoms that hold them. The others are held in place, and atoms that a translation of the slab relates share their constants.", "bands": "A band gathers nearby modes with one assignment, and gives their summed intensity and their mean wavenumber, weighted by the intensities of r²SCAN+rVV10's modes. Another method's modes, and those with every moving H replaced by D, are matched by overlap, and left out where that is poor. Modes under 300 cm⁻¹ aren't given, nor the slab's own, nor most that are dark because like groups move out of phase. A band's coupling is the kinetic energy that the held neighbours would have as free masses, as a share of its own. It's stated from 4%, where the band is less sure, and the band is left out from 8%, or from 30% for a ligand's own motion. Some that are given still lie among the slab's own phonons, and would mix with them.", "assignments": "Our code makes the assignments, by each bond's share of the potential energy and the bends' kinetic energies. Shares are rough for bends, and for bonds in a ring or a bridge, so a name with a share under half is unsure too. “On” lists a group's bonded neighbours, and a dash says nothing of a bond's order. Symmetric and antisymmetric compare a bridge's bonds to like atoms, and otherwise the like bonds of the atom that is named first. A skeletal bend changes the directions of the named atom's bonds to heavy atoms. Its share is scaled down above 1100 cm⁻¹, where such motion is mostly recoil. A force constant is the Cartesian one between the bond's two atoms, along the bond, and not a valence one.", "intensities": "An intensity is the usual double-harmonic one, per mole of cells, for only the named directions of the field. The normal one is from the slope of the whole cell's dipole, so it includes the slab's screening, and is that for a field in the vacuum. That slope is found from the forces in fields of ±0.1 V/Å. The in-plane one sums both directions, from PBEsol's Born charges by perturbation theory, with no dipole correction. These are rough on so few k-points, and what their sum misses zero by is taken off the slab's own heavy atoms.", "anharmonicity": "“With anharmonicity” is an estimate for stretches of H, which takes each bond as a Morse oscillator whose exponent is from DFT's forces at ±0.06 Å, with one exponent for all of a carbon's H. It's rough for hydrogen-bonded groups."}, "known_errors": ["Against 31 measured bands of groups on semiconductors, r²SCAN+rVV10's wavenumbers (with anharmonicity for stretches of H, and otherwise harmonic) are a median 0.6% off, or 12 cm⁻¹, with 12 too high. 30 are within 6%, and the worst is 7% off. Of 23 differences of 20 cm⁻¹ or more between like bands, 23 have the right sign, and their median error is 30%. That passed our marks, which were a median of 2.5%, nine in ten within 6%, four signs in five, and differences to 50%.", "Intensities weren't checked on surfaces. In 21 measured bands of 8 small gases, r²SCAN+rVV10's are a median 18% off, and lie between 0.7 and 1.6 times the measured ones, which are themselves unsure by 10 to 20%.", "On 10 structures, letting one more shell of atoms move moved the bands above 1200 cm⁻¹ by a median of under 0.1% (at most 0.9%), and moved or split the lower ones by a median 0.7% (at most 7.4%). The former's intensities of over 10 km/mol changed by a median of under 1% (at most 87%).", "On 10 structures, a cutoff of 800 eV with finer grids (or on a metal a finer k-mesh and semicore shells) moved the bands above 1200 cm⁻¹ by a median 0.4% (at most 0.9%), and moved or split the lower ones by a median 0.2% (at most 2.1%). The former's intensities of over 10 km/mol changed by a median 3% (at most 25%).", "Wavenumbers are unscaled, and are for this one structure at rest, with its periodic images moving in phase. Overtones, Fermi resonances, line widths, temperature, other conformers and sites, and coupling to groups that are held are all left out."], "after_the_step": {"moving_atoms": "Si₂CH₄", "modes_given": "13 of 21", "bands": [{"assignment": "antisymmetric Si–H stretch of SiH₃ on C", "at": "Si145", "modes": 1, "harmonic_per_cm": {"r²SCAN+rVV10": 2212, "rev-vdW-DF2": 2143, "PBEsol": 2145}, "with_anharmonicity_per_cm": 2135, "harmonic_with_D_per_cm": 1599, "normal_intensity_km_per_mol": {"r²SCAN+rVV10": 0.1, "rev-vdW-DF2": 0.0, "PBEsol": 0.0}, "in_plane_intensity_km_per_mol": {"PBEsol": 170}, "bond_Å": {"r²SCAN+rVV10": 1.484, "rev-vdW-DF2": 1.496, "PBEsol": 1.499}, "force_constant_eV_per_Å2": 16.4}, {"assignment": "Si–H stretch of SiH₃ on C", "at": "Si145", "modes": 2, "harmonic_per_cm": {"r²SCAN+rVV10": 2176, "rev-vdW-DF2": 2106, "PBEsol": 2110}, "range_per_cm": [2172, 2204], "by_field_per_cm": {"normal": 2204, "in_plane": 2174}, "with_anharmonicity_per_cm": 2098, "harmonic_with_D_per_cm": 1561, "normal_intensity_km_per_mol": {"r²SCAN+rVV10": 22, "rev-vdW-DF2": 22, "PBEsol": 18}, "in_plane_intensity_km_per_mol": {"PBEsol": 240}, "bond_Å": {"r²SCAN+rVV10": 1.488, "rev-vdW-DF2": 1.499, "PBEsol": 1.502}, "force_constant_eV_per_Å2": 16.1}, {"assignment": "Si–H stretch of SiH on C and two Si", "at": "Si11", "modes": 1, "harmonic_per_cm": {"r²SCAN+rVV10": 2149, "rev-vdW-DF2": 2071, "PBEsol": 2075}, "with_anharmonicity_per_cm": 2069, "harmonic_with_D_per_cm": 1546, "normal_intensity_km_per_mol": {"r²SCAN+rVV10": 12, "rev-vdW-DF2": 12, "PBEsol": 10}, "in_plane_intensity_km_per_mol": {"PBEsol": 2.2}, "bond_Å": {"r²SCAN+rVV10": 1.493, "rev-vdW-DF2": 1.507, "PBEsol": 1.51}, "force_constant_eV_per_Å2": 15.9}, {"assignment": "antisymmetric deformation of SiH₃ on C", "at": "Si145", "modes": 2, "harmonic_per_cm": {"r²SCAN+rVV10": 938, "rev-vdW-DF2": 905, "PBEsol": 884}, "range_per_cm": [935, 941], "harmonic_with_D_per_cm": 673, "normal_intensity_km_per_mol": {"r²SCAN+rVV10": 0.4, "rev-vdW-DF2": 0.0, "PBEsol": 0.5}, "in_plane_intensity_km_per_mol": {"PBEsol": 130}}, {"assignment": "umbrella of SiH₃ on C", "at": "Si145", "modes": 1, "harmonic_per_cm": {"r²SCAN+rVV10": 926, "rev-vdW-DF2": 893, "PBEsol": 867}, "harmonic_with_D_per_cm": 679, "normal_intensity_km_per_mol": {"r²SCAN+rVV10": 60, "rev-vdW-DF2": 55, "PBEsol": 48}, "in_plane_intensity_km_per_mol": {"PBEsol": 51}}, {"assignment": "C–Si stretch of SiH₃ on C", "at": "Si145", "share_percent": 35, "mixed_with": "bend of SiH on C and two Si (26%); skeletal bend at C on four Si (19%)", "modes": 1, "harmonic_per_cm": {"r²SCAN+rVV10": 806, "rev-vdW-DF2": 779, "PBEsol": 782}, "harmonic_with_D_per_cm": 779, "normal_intensity_km_per_mol": {"r²SCAN+rVV10": 25, "rev-vdW-DF2": 22, "PBEsol": 25}, "in_plane_intensity_km_per_mol": {"PBEsol": 170}, "bond_Å": {"r²SCAN+rVV10": 1.886, "rev-vdW-DF2": 1.895, "PBEsol": 1.889}, "force_constant_eV_per_Å2": 12.3}, {"assignment": "C–Si stretch of SiH₃ on C", "at": "Si145", "share_percent": 34, "mixed_with": "skeletal bend at C on four Si (29%)", "modes": 1, "harmonic_per_cm": {"r²SCAN+rVV10": 747, "rev-vdW-DF2": 723, "PBEsol": 725}, "normal_intensity_km_per_mol": {"r²SCAN+rVV10": 1.5, "rev-vdW-DF2": 0.7, "PBEsol": 0.3}, "in_plane_intensity_km_per_mol": {"PBEsol": 180}, "bond_Å": {"r²SCAN+rVV10": 1.886, "rev-vdW-DF2": 1.895, "PBEsol": 1.889}, "force_constant_eV_per_Å2": 12.3}, {"assignment": "mixed rock of SiH₃ and antisymmetric Si–C stretch", "modes": 1, "harmonic_per_cm": {"r²SCAN+rVV10": 723, "rev-vdW-DF2": 698, "PBEsol": 697}, "harmonic_with_D_per_cm": 670, "normal_intensity_km_per_mol": {"r²SCAN+rVV10": 0.0, "rev-vdW-DF2": 0.0, "PBEsol": 0.0}, "in_plane_intensity_km_per_mol": {"PBEsol": 650}}, {"assignment": "rock of SiH₃ on C", "at": "Si145", "share_percent": 33, "mixed_with": "bend of SiH on C and two Si (32%)", "modes": 1, "harmonic_per_cm": {"r²SCAN+rVV10": 689, "rev-vdW-DF2": 664, "PBEsol": 657}, "normal_intensity_km_per_mol": {"r²SCAN+rVV10": 2.4, "rev-vdW-DF2": 2.0, "PBEsol": 1.0}, "in_plane_intensity_km_per_mol": {"PBEsol": 340}}, {"assignment": "bend of SiH on C and two Si", "at": "Si11", "modes": 1, "harmonic_per_cm": {"r²SCAN+rVV10": 610, "rev-vdW-DF2": 585, "PBEsol": 569}, "harmonic_with_D_per_cm": 457, "normal_intensity_km_per_mol": {"r²SCAN+rVV10": 0.0, "rev-vdW-DF2": 0.0, "PBEsol": 0.0}, "in_plane_intensity_km_per_mol": {"PBEsol": 300}}, {"assignment": "rock of SiH₃ on C", "at": "Si145", "share_percent": 22, "mixed_with": "motion of the slab's own bonds (44%); skeletal bend at C on four Si (18%)", "modes": 1, "harmonic_per_cm": {"r²SCAN+rVV10": 529, "rev-vdW-DF2": 515, "PBEsol": 523}, "harmonic_with_D_per_cm": 439, "normal_intensity_km_per_mol": {"r²SCAN+rVV10": 0.0, "rev-vdW-DF2": 0.0, "PBEsol": 0.0}, "in_plane_intensity_km_per_mol": {"PBEsol": 100}}], "strongest_left_out_for_their_coupling": ["antisymmetric Si–C stretch of C on four Si"], "agreement": "rev-vdW-DF2's wavenumbers lie a mean 3.4% below r²SCAN+rVV10's, and it agrees on the order of 20 of 20 pairs of bands 20 to 200 cm⁻¹ apart. PBEsol's wavenumbers lie a mean 4.0% below r²SCAN+rVV10's, and it agrees on the order of 20 of 20 pairs of bands 20 to 200 cm⁻¹ apart.", "positions_Å": "Si11 8.79 7.69 13.57; C12 10.77 7.69 13.34; Si145 11.55 7.69 15.06; H146 8.58 7.69 15.04; H147 13.04 7.69 14.90; H148 11.16 8.90 15.82; H149 11.16 6.47 15.81"}, "difference_spectrum": {"about": "r²SCAN+rVV10's harmonic spectrum of the moving groups alone, after the step less before, for a field along the normal, with Gaussian lines 20 cm⁻¹ wide at half height. These are its largest peaks above 1010 cm⁻¹ that come from the bands given, each as the km/mol of one line of the same height. A band that only shifts makes a loss beside a gain, though one of the two can be too low or too weak to be listed. Gases aren't included. Nor are any groups that were held, whose intensities can change by as much or more, as an adsorbate screens or turns them.", "peaks": [{"per_cm": 2204, "gain": 23, "mostly": "Si–H stretch of SiH₃ on C"}, {"per_cm": 2149, "gain": 12, "mostly": "Si–H stretch of SiH on C and two Si"}]}, "notes": ["No bands were calculated before the step, where the reacting site has only bare atoms."], "run_times": ["r²SCAN+rVV10 relaxation in VASP, after a rough warm-up in PBEsol (149 atoms): 739 s on 32 vCPUs (AMD EPYC).", "r²SCAN+rVV10 force constants and dipole derivatives by finite differences in VASP, after a rough warm-up in PBEsol, 2 runs (149 atoms): 3,516 to 4,523 s each on 32 vCPUs (AMD EPYC).", "r²SCAN+rVV10 forces in two fields along the normal in VASP, after a rough warm-up in PBEsol (149 atoms): 401 s on 32 vCPUs (AMD EPYC).", "rev-vdW-DF2 relaxation in VASP, after a rough warm-up in PBEsol (149 atoms): 761 s on 16 vCPUs (AMD EPYC).", "rev-vdW-DF2 force constants and dipole derivatives by finite differences in VASP, after a rough warm-up in PBEsol (149 atoms): 4,553 s on 16 vCPUs (AMD EPYC).", "rev-vdW-DF2 forces in two fields along the normal in VASP, after a rough warm-up in PBEsol (149 atoms): 495 s on 16 vCPUs (AMD EPYC).", "PBEsol relaxation in VASP, after a rough warm-up in PBEsol (149 atoms): 450 s on 16 vCPUs (AMD EPYC).", "PBEsol force constants and dipole derivatives by finite differences in VASP, after a rough warm-up in PBEsol (149 atoms): 2,526 s on 16 vCPUs (AMD EPYC).", "PBEsol Born charges by perturbation theory in VASP, after a rough warm-up in PBEsol (149 atoms): 882 s on 16 vCPUs (AMD EPYC).", "PBEsol forces in two fields along the normal in VASP, after a rough warm-up in PBEsol (149 atoms): 337 s on 16 vCPUs (AMD EPYC)."]}